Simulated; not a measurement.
{"formula": "BaNi2Cu3", "space_group": "Cmcm", "property": "electric field gradients and quadrupole couplings", "method": {"name": "r²SCAN", "program": "our DFT code", "known_error": "In our tests on 74 crystals, 83 quadrupole couplings of various elements lay typically 10% from the measured ones, and within 25% four times in five, though small ones can be far off."}, "notes": ["The gradients are for atoms at rest. Vzz is the tensor's principal value of largest size. A coupling is the size of eQVzz/h, for the isotope's tabulated quadrupole moment Q (Stone, IAEA, INDC(NDS)-0833, 2021). A site's number counts its element's sites in the structure's order.", "The gradient at Ni is less sure than the known error says. In our repeats of gradients over 0.3 × 10²¹ V/m² that passed our other checks, our DFT code's and VASP's sizes differed by over a quarter at 17 of 48 sites of Ni and 12 of 44 of Ir, against 4% of all others."], "caution": "Some of these results are doubtful; see the notes after them.", "values": {"sites": {"Ba": {"Vzz_1e21_V_per_m2": -14.0, "asymmetry": 0.03, "isotope": "137Ba", "quadrupole_coupling_size_MHz": 79.6, "highest_NQR_line_MHz": 39.8}, "Ni": {"Vzz_1e21_V_per_m2": -0.51, "asymmetry": 0.86, "isotope": "61Ni", "quadrupole_coupling_size_MHz": 2.01, "highest_NQR_line_MHz": 1.12}, "Cu1": {"Vzz_1e21_V_per_m2": -4.41, "asymmetry": 0.97, "Vzz_axis": "along a", "isotope": "63Cu", "quadrupole_coupling_size_MHz": 23.5, "highest_NQR_line_MHz": 13.4}, "Cu2": {"Vzz_1e21_V_per_m2": 5.19, "asymmetry": 0.51, "Vzz_axis": "at 74° to its shortest bond (to Ni)", "isotope": "63Cu", "quadrupole_coupling_size_MHz": 27.6, "highest_NQR_line_MHz": 14.4}}}, "structure": {"cell": {"a": 10.158, "b": 7.944, "c": 4.898}, "sites": [["Ba", "4c", 0, 0.17, 0.25], ["Ni", "8e", 0.2998, 0, 0], ["Cu", "4c", 0, 0.5706, 0.25], ["Cu", "8g", 0.2059, 0.7633, 0.25]], "relaxed_in": "r²SCAN", "starting_structure": "a calculated one from the Alexandria database"}, "ground_state": {"method": "r²SCAN", "program": "our DFT code", "energy_above_hull_meV_per_atom": 34, "magnetic_order": "none"}, "notes_on_the_results": {"notes": ["By Löwdin's projections, Cu1's d orbitals hold 9.76 electrons, and dxy + dx²−y² − (dxz + dyz)/2 − dz² is +0.03, with z along the axis of Vzz; Cu2's d orbitals hold 9.75 electrons, and dxy + dx²−y² − (dxz + dyz)/2 − dz² is −0.03, with z along the axis of Vzz. These counts move charge from anions to cations, so they compare only between sites with like neighbours, and to about 0.03 electron. A positive imbalance makes Vzz more positive, but uneven p orbitals, which aren't counted, often outweigh it.", "At Ba and Ni, a coarser mesh of k-points may change the gradient by up to a quarter, or by 0.04 × 10²¹ V/m² where it is small.", "Where the asymmetry is near 1, Vzz's sign and axis say little."]}, "run_times": {"this_property": ["Our DFT code, r²SCAN single point with electric field gradients, 2 runs (12 atoms): 15 s (480 k-points) and 22 s (1,000 k-points) on 16 vCPUs (AMD EPYC).", "Our DFT code, r²SCAN single point (12 atoms, 480 k-points): 18 s on 16 vCPUs (AMD EPYC).", "Together these used 15 vCPU-minutes."]}}